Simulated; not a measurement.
{"material": "amorphous SiO₂/largely crystalline HfO₂ with an oxide layer of 75% Dy and 25% Zr", "family": "dipole layers between amorphous silica and largely crystalline hafnia", "design": {"dopant": "Dy", "codopant": "Zr", "share": 25}, "added_cations_1e14_per_cm2": {"Dy": 5.44, "Zr": 1.81}, "method": "Learned potentials made this structure. NEP89 quenched the two films, and PET-MAD relaxed them, and then, with every mass set to 25 u, melted the middle of the stack at 5000 K, held it at 3200 K for 4.5 ps, cooled it to 1400 K in 9 ps and then to 100 K, and relaxed it. r²SCAN in our DFT code at 500 eV (PAW, Γ point, dipole correction) then relaxed it for up to 12 steps, towards 0.12 eV/Å. Atoms tagged 0 stayed where the potentials put them, and those tagged 2 moved as one body. The undoped stacks' and crystalline oxides' values were calculated beforehand in our DFT code, with the same PAW files. A threshold shift is the vacuum step of a blank, which is the same stack with a layer of HfO₂, less this stack's. The learned potential is poor for open 4f shells, so it melted Y in place of Dy, and only the DFT relaxation tells the two apart. There Dy is trivalent, with its 4f electrons held in the core, so their levels are left out of the gap.", "check_against_measurements": "This method missed its check: for six elements, differences between mean shifts were 0.32 V off, where 0.25 was allowed and predicting no change gives 0.44. That supports a large change's direction, and not its size. The other quantities are unchecked. Measured with Dy alone, in other stacks: about −0.25 V from a 1 nm cap, of which an unknown share reached the interface (Van Elshocht et al., Journal of Vacuum Science and Technology B 27, 209, 2009). No measured shift was compared for Zr.", "limits": "There is no silicon channel, gate metal or fixed charge, and the layer was put at the interface by hand. The potentials have no explicit long-range electrostatics. PET-MAD's energies favour large dipoles more than r²SCAN's do, so it probably exaggerates differences between layers. The slab's free faces can set its gap. The melt's height is fixed by an assumed volume for each oxide, which the added thickness mostly repeats.", "note": "This is one small glass. Its step scatters from glass to glass by 0.6 to 1.2 V, depending on the layer, so only the mean of many is a prediction. A state's shares are as our DFT code divides it among the atoms, and another division would give other shares.", "caution": "Some of these results are doubtful; see the notes after them.", "zero_of_the_shifts": "The blank only adds HfO₂ to HfO₂, which should shift nothing, yet its vacuum step lies 0.26 ± 0.05 V from that of the stack with no layer, for an unknown cause. So the zero of these shifts is unsure by about that much, and those from the blank were mostly more negative than the measured ones.", "threshold_shift_of_all_cells_V": {"mean": -0.361, "standard_error": 0.074, "cells": 127, "mean_from_the_stack_with_no_layer": -0.1}, "r2SCAN": {"vacuum_step_hafnia_less_silica_eV": -0.784, "slab_gap_eV": 4.24, "highest_filled_state_shares": {"O": 0.94, "Si": 0.01, "Hf": 0.03, "Dy": 0.02, "Zr": 0.01}, "lowest_empty_state_shares": {"O": 0.31, "Si": 0.02, "Hf": 0.03, "Dy": 0.02, "Zr": 0.63}, "threshold_shift_V": -0.012, "largest_force_left_eV_per_angstrom": 0.091, "dopants": {"Dy": {"effective_coordination_number": 4.82, "oxygen_bond_angstrom": 2.209, "share_of_its_oxygens_on_Si": 0.5, "share_of_its_oxygens_on_Hf": 0.5}, "Zr": {"effective_coordination_number": 5.0, "oxygen_bond_angstrom": 2.057, "share_of_its_oxygens_on_Si": 0.45, "share_of_its_oxygens_on_Hf": 0.55}}, "Si_O_Si_bridges": 39, "oxygens_on_one_Si": 18, "O_O_bonds": 0}, "structure_from_the_learned_potentials": {"cell_angstrom": [10.5, 10.5, 29.0], "elements": "O Si O O Si O O O Si O O O Si Si O O Si O O Si Si Si O O O O O O O Si Si O O Si O Si Si O Si O O O O O O O Si O O Si O Si O Si O Si O O O Si O O O Si O O Si Si O O O O O O Hf O O Hf O Hf O Hf O O Hf O O O O O O Hf O O Hf Hf O O Hf O Hf O O O O O O Hf Hf Hf O Hf O Hf Hf O Hf O O O O Hf O O O Hf Hf O O Hf O O O Hf O O Hf O O O Hf O O O Dy Dy O O Dy O Zr O O O Dy O O Zr Dy O O O Dy O O", "tags": "111010011110011110000000011011011100110100001000111110100110100100001011222122221211212122112121111122112111112221121122112212211222121112221221111111111111111111111", "positions_angstrom": [[1.707, 7.908, 17.449], [3.589, 4.693, 15.431], [5.874, 6.026, 9.115], [5.727, 4.44, 7.259], [1.118, 0.341, 13.485], [9.86, 3.636, 5.859], [4.069, 10.345, 7.598], [7.464, 7.622, 10.178], [9.576, 2.247, 14.694], [7.113, 4.026, 9.763], [1.838, 9.971, 14.641], [3.89, 1.062, 5.256], [5.192, 7.603, 6.044], [5.809, 1.561, 10.958], [0.781, 4.887, 9.798], [3.175, 5.801, 9.096], [1.597, 6.167, 9.232], [2.062, 2.992, 5.608], [9.553, 6.292, 6.017], [6.739, 4.906, 8.417], [4.602, 10.347, 6.053], [10.162, 10.208, 6.485], [0.714, 2.523, 7.796], [4.682, 3.587, 5.171], [3.867, 2.398, 7.514], [9.182, 6.902, 12.03], [9.26, 3.875, 14.613], [0.279, 1.008, 5.688], [8.917, 2.301, 8.985], [8.433, 8.584, 9.315], [3.622, 2.554, 5.894], [1.272, 7.426, 10.231], [4.965, 2.764, 11.544], [7.624, 7.258, 11.773], [6.201, 0.14, 6.22], [4.479, 6.776, 8.887], [1.942, 5.911, 13.209], [0.528, 1.23, 10.209], [4.22, 1.172, 8.54], [3.099, 1.176, 9.756], [7.399, 4.626, 5.283], [4.439, 8.884, 5.346], [8.222, 4.952, 7.73], [5.248, 6.187, 5.249], [5.608, 1.344, 9.334], [1.017, 6.368, 7.725], [5.783, 4.693, 5.667], [9.318, 7.638, 8.353], [7.863, 7.127, 15.018], [0.564, 4.144, 11.207], [2.17, 0.578, 12.197], [1.989, 1.521, 10.881], [7.228, 8.629, 12.551], [8.778, 4.847, 6.184], [5.787, 0.167, 11.761], [7.301, 9.563, 6.723], [8.658, 9.953, 5.944], [8.439, 1.401, 13.928], [10.442, 9.878, 12.793], [10.303, 7.266, 7.109], [7.473, 1.905, 11.111], [10.142, 0.188, 8.039], [4.367, 7.405, 7.414], [8.292, 3.045, 10.264], [7.586, 9.566, 8.326], [0.325, 8.695, 6.455], [10.347, 1.604, 8.807], [0.586, 2.57, 6.18], [9.517, 3.589, 11.177], [6.732, 8.081, 6.321], [9.315, 9.303, 10.499], [4.458, 7.864, 10.087], [8.748, 9.428, 21.814], [5.249, 6.705, 22.013], [1.75, 8.179, 23.399], [1.71, 5.327, 18.148], [3.491, 1.784, 23.823], [10.496, 0.343, 22.293], [5.242, 4.176, 21.817], [10.496, 5.592, 22.3], [8.226, 2.334, 18.855], [5.251, 8.179, 23.404], [3.355, 5.419, 20.169], [4.902, 7.925, 14.096], [6.997, 0.341, 22.3], [10.465, 6.505, 16.117], [6.995, 1.781, 23.828], [7.183, 5.083, 20.007], [10.499, 9.474, 23.766], [1.747, 6.705, 22.011], [8.728, 7.65, 17.974], [8.941, 3.965, 19.667], [1.745, 1.455, 22.007], [0.141, 8.095, 19.626], [8.743, 2.928, 23.404], [0.083, 6.611, 18.234], [1.775, 0.297, 18.084], [6.873, 7.997, 19.708], [5.203, 9.32, 19.732], [6.236, 7.825, 16.965], [1.743, 2.927, 23.4], [7.002, 9.475, 23.776], [5.162, 5.786, 18.488], [8.657, 10.142, 18.082], [3.498, 7.035, 23.823], [7.038, 0.076, 16.204], [3.497, 0.033, 20.256], [3.34, 6.529, 18.256], [1.795, 9.502, 19.587], [1.04, 8.282, 15.512], [10.495, 1.78, 23.824], [3.497, 5.592, 22.298], [8.748, 6.706, 22.012], [8.022, 8.911, 16.345], [1.762, 4.089, 19.765], [8.746, 1.458, 22.011], [8.803, 5.412, 15.739], [10.479, 5.425, 20.141], [3.501, 9.477, 23.775], [10.5, 7.033, 23.827], [0.2, 2.901, 19.486], [8.753, 9.041, 19.729], [5.254, 9.426, 21.818], [5.247, 1.454, 22.014], [2.261, 5.055, 14.539], [8.75, 8.179, 23.401], [6.996, 5.59, 22.301], [9.064, 5.117, 17.94], [0.726, 5.162, 12.43], [3.496, 0.341, 22.297], [6.986, 4.223, 23.778], [1.753, 9.426, 21.814], [10.45, 0.023, 20.164], [5.243, 2.929, 23.403], [6.948, 0.075, 20.087], [3.186, 2.846, 19.27], [5.776, 6.718, 15.304], [8.737, 4.178, 21.82], [7.0, 7.031, 23.829], [1.743, 4.176, 21.817], [7.06, 6.371, 18.313], [10.488, 4.223, 23.774], [3.492, 4.226, 23.775], [5.594, 2.495, 18.042], [10.247, 1.234, 18.159], [8.185, 0.087, 12.356], [0.49, 1.774, 13.898], [6.498, 6.194, 12.171], [4.925, 4.775, 12.238], [1.797, 3.07, 11.34], [0.151, 8.126, 11.704], [3.509, 8.158, 19.388], [3.419, 3.336, 16.228], [3.854, 6.116, 16.287], [5.132, 3.927, 19.596], [4.922, 4.848, 14.444], [1.256, 7.398, 13.544], [6.871, 0.971, 18.009], [4.984, 8.585, 12.058], [5.082, 10.402, 18.094], [3.228, 6.074, 12.272], [9.797, 1.94, 16.25], [3.604, 1.592, 17.579], [6.962, 5.277, 16.532], [9.876, 9.175, 15.667]]}, "structure_after_r2SCAN": {"cell_angstrom": [10.5, 10.5, 29.0], "elements": "O Si O O Si O O O Si O O O Si Si O O Si O O Si Si Si O O O O O O O Si Si O O Si O Si Si O Si O O O O O O O Si O O Si O Si O Si O Si O O O Si O O O Si O O Si Si O O O O O O Hf O O Hf O Hf O Hf O O Hf O O O O O O Hf O O Hf Hf O O Hf O Hf O O O O O O Hf Hf Hf O Hf O Hf Hf O Hf O O O O Hf O O O Hf Hf O O Hf O O O Hf O O Hf O O O Hf O O O Dy Dy O O Dy O Zr O O O Dy O O Zr Dy O O O Dy O O", "tags": "111010011110011110000000011011011100110100001000111110100110100100001011222122221211212122112121111122112111112221121122112212211222121112221221111111111111111111111", "positions_angstrom": [[1.769, 7.745, 17.286], [3.654, 4.524, 15.125], [5.866, 6.003, 9.148], [5.727, 4.44, 7.259], [1.216, 0.288, 13.395], [9.86, 3.636, 5.859], [4.069, 10.345, 7.598], [7.44, 7.655, 10.208], [9.696, 2.24, 14.496], [7.11, 4.032, 9.768], [1.945, 9.929, 14.546], [3.89, 1.062, 5.256], [5.192, 7.603, 6.044], [5.836, 1.534, 10.913], [0.813, 4.828, 9.723], [3.207, 5.755, 9.055], [1.628, 6.124, 9.203], [2.062, 2.992, 5.608], [9.553, 6.292, 6.017], [6.739, 4.906, 8.417], [4.602, 10.347, 6.053], [10.162, 10.208, 6.485], [0.714, 2.523, 7.796], [4.682, 3.587, 5.171], [3.867, 2.398, 7.514], [9.214, 6.894, 11.967], [9.399, 3.842, 14.259], [0.279, 1.008, 5.688], [8.903, 2.29, 8.954], [8.428, 8.578, 9.314], [3.622, 2.554, 5.894], [1.317, 7.396, 10.174], [4.927, 2.702, 11.457], [7.66, 7.283, 11.81], [6.201, 0.14, 6.22], [4.479, 6.776, 8.887], [1.986, 5.858, 13.058], [0.524, 1.242, 10.212], [4.22, 1.172, 8.54], [3.088, 1.176, 9.713], [7.399, 4.626, 5.283], [4.439, 8.884, 5.346], [8.222, 4.952, 7.73], [5.248, 6.187, 5.249], [5.631, 1.323, 9.29], [1.017, 6.368, 7.725], [5.783, 4.693, 5.667], [9.318, 7.638, 8.353], [7.95, 6.993, 14.708], [0.576, 4.126, 11.149], [2.259, 0.531, 12.115], [2.008, 1.521, 10.856], [7.28, 8.657, 12.579], [8.778, 4.847, 6.184], [5.85, 0.142, 11.698], [7.301, 9.563, 6.723], [8.658, 9.953, 5.944], [8.552, 1.379, 13.78], [10.53, 9.848, 12.703], [10.303, 7.266, 7.109], [7.483, 1.907, 11.079], [10.142, 0.188, 8.039], [4.367, 7.405, 7.414], [8.298, 3.038, 10.239], [7.586, 9.566, 8.326], [0.325, 8.695, 6.455], [10.347, 1.604, 8.807], [0.586, 2.57, 6.18], [9.532, 3.577, 11.126], [6.732, 8.081, 6.321], [9.339, 9.297, 10.462], [4.447, 7.855, 10.072], [8.775, 9.155, 21.457], [5.276, 6.432, 21.656], [1.777, 7.906, 23.042], [1.749, 5.096, 17.805], [3.518, 1.51, 23.466], [10.523, 0.07, 21.936], [5.269, 3.903, 21.46], [10.523, 5.319, 21.943], [8.229, 2.111, 18.524], [5.278, 7.905, 23.046], [3.392, 5.137, 19.814], [4.822, 7.853, 13.959], [7.024, 0.068, 21.943], [10.548, 6.411, 15.84], [7.022, 1.508, 23.471], [7.218, 4.845, 19.664], [10.526, 9.201, 23.409], [1.774, 6.432, 21.654], [8.773, 7.424, 17.67], [8.962, 3.726, 19.314], [1.773, 1.182, 21.65], [0.148, 7.846, 19.347], [8.77, 2.655, 23.047], [0.124, 6.381, 17.965], [1.796, 0.047, 17.72], [6.895, 7.767, 19.365], [5.241, 9.104, 19.377], [6.286, 7.62, 16.641], [1.77, 2.654, 23.043], [7.029, 9.202, 23.419], [5.216, 5.519, 18.166], [8.662, 9.932, 17.754], [3.526, 6.762, 23.466], [7.101, -0.124, 15.833], [3.519, -0.216, 19.887], [3.399, 6.27, 17.969], [1.842, 9.232, 19.212], [1.135, 8.205, 15.367], [10.522, 1.507, 23.467], [3.524, 5.319, 21.941], [8.775, 6.432, 21.655], [8.069, 8.713, 16.043], [1.789, 3.822, 19.402], [8.773, 1.185, 21.654], [8.899, 5.295, 15.448], [10.518, 5.172, 19.792], [3.528, 9.204, 23.417], [10.527, 6.759, 23.47], [0.214, 2.648, 19.17], [8.776, 8.809, 19.392], [5.281, 9.152, 21.461], [5.274, 1.181, 21.657], [2.276, 4.939, 14.341], [8.777, 7.906, 23.044], [7.023, 5.317, 21.944], [9.105, 4.91, 17.6], [0.696, 5.206, 12.316], [3.523, 0.068, 21.94], [7.014, 3.95, 23.42], [1.78, 9.153, 21.456], [10.482, -0.231, 19.806], [5.27, 2.656, 23.045], [6.966, -0.151, 19.739], [3.207, 2.597, 18.869], [5.844, 6.546, 14.938], [8.764, 3.904, 21.462], [7.028, 6.758, 23.471], [1.77, 3.903, 21.46], [7.084, 6.151, 17.98], [10.516, 3.95, 23.417], [3.519, 3.953, 23.418], [5.607, 2.268, 17.655], [10.28, 0.99, 17.846], [8.255, 0.066, 12.246], [0.621, 1.738, 13.769], [6.528, 6.234, 12.247], [4.964, 4.784, 11.889], [1.81, 3.063, 11.326], [0.205, 8.09, 11.645], [3.596, 7.892, 19.088], [3.498, 3.138, 15.869], [3.957, 5.916, 16.004], [5.167, 3.662, 19.247], [4.931, 4.719, 14.078], [1.38, 7.375, 13.405], [6.89, 0.764, 17.645], [5.034, 8.621, 12.012], [5.12, 10.179, 17.727], [3.222, 5.962, 12.062], [9.869, 2.018, 16.063], [3.631, 1.352, 17.171], [7.024, 5.113, 16.159], [9.967, 9.076, 15.472]]}, "notes_on_the_results": {"known_limit": "Where our DFT code holds a lanthanide's 4f shell in the core, it uses pslibrary's PAW files with an added f projector. That projector was set by agreement with VASP, so a repeat in VASP isn't wholly independent. "}, "run_times": ["melt and quench of 2 cells with the learned potential PET-MAD, 64 runs (165 atoms): 3,005 to 5,240 s each on 4 vCPUs (AMD EPYC).", "r²SCAN relaxation in our DFT code, 128 runs (165 atoms): 149 to 958 s each on 16 vCPUs (AMD EPYC, Intel Xeon).", "HSE06 single point in our DFT code, 4 runs (165 atoms): 611 to 1,019 s each on 16 vCPUs (AMD EPYC, Intel Xeon)."]}